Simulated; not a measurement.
{"formula": "Ni2Rh2AsP", "space_group": "P4mm", "property": "electric field gradients and quadrupole couplings", "method": {"name": "r²SCAN", "program": "our DFT code", "known_error": "In our tests on 74 crystals, 83 quadrupole couplings of various elements lay typically 10% from the measured ones, and within 25% four times in five, though small ones can be far off."}, "notes": ["The gradients are for atoms at rest. Vzz is the tensor's principal value of largest size. A coupling is the size of eQVzz/h, for the isotope's tabulated quadrupole moment Q (Stone, IAEA, INDC(NDS)-0833, 2021). A site's number counts its element's sites in the structure's order.", "The gradient at Ni is less sure than the known error says. In our repeats of gradients over 0.3 × 10²¹ V/m² that passed our other checks, our DFT code's and VASP's sizes differed by over a quarter at 17 of 48 sites of Ni and 12 of 44 of Ir, against 4% of all others."], "caution": "Some of these results are doubtful; see the notes after them.", "values": {"sites": {"Ni": {"Vzz_1e21_V_per_m2": -1.49, "asymmetry": 0.5, "isotope": "61Ni", "quadrupole_coupling_size_MHz": 5.83, "highest_NQR_line_MHz": 3.03}, "Rh1": {"Vzz_1e21_V_per_m2": -0.22, "asymmetry": 0.0}, "Rh2": {"Vzz_1e21_V_per_m2": 0.49, "asymmetry": 0.0}, "As": {"Vzz_1e21_V_per_m2": -4.31, "asymmetry": 0.0, "Vzz_axis": "along c (towards a neighbouring Rh)", "isotope": "75As", "quadrupole_coupling_size_MHz": 32.4, "highest_NQR_line_MHz": 16.2}, "P": {"Vzz_1e21_V_per_m2": -2.22, "asymmetry": 0.0}}}, "structure": {"cell": {"a": 3.536, "c": 5.987}, "sites": [["Ni", "2c", 0.5, 0, 0], ["Rh", "1a", 0, 0, 0.3435], ["Rh", "1b", 0.5, 0.5, 0.6097], ["As", "1a", 0, 0, 0.7377], ["P", "1b", 0.5, 0.5, 0.2348]], "relaxed_in": "r²SCAN", "starting_structure": "a calculated one from the Open Quantum Materials Database"}, "ground_state": {"method": "r²SCAN", "program": "our DFT code", "energy_above_hull_meV_per_atom": 3, "magnetic_order": "none"}, "notes_on_the_results": {"notes": ["By Löwdin's projections, As's p orbital along the axis of Vzz holds 1.23 electrons, and the two across it 1.21 each on average. These counts move charge from anions to cations, so they compare only between sites with like neighbours, and to about 0.03 electron. In our tests an imbalance of under 0.2 electron followed the gradient poorly.", "At Ni, Rh1, Rh2 and P, a coarser mesh of k-points may change the gradient by up to a quarter, or by 0.04 × 10²¹ V/m² where it is small."]}, "run_times": {"this_property": ["Our DFT code, r²SCAN single point with electric field gradients (6 atoms, 5,120 k-points): 20 s on 16 vCPUs (AMD EPYC).", "Our DFT code, r²SCAN single point with electric field gradients (6 atoms, 2,366 k-points): 35 s on 4 vCPUs (AMD EPYC).", "Our DFT code, r²SCAN single point (6 atoms, 1,210 k-points): 25 s on 4 vCPUs (AMD EPYC).", "Together these used 9.3 vCPU-minutes."]}}